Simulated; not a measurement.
{"pair": "H–Rh", "atomic_numbers": [1, 45], "series": ["Short-range repulsion between H and another atom", "Short-range repulsion between Rh and another atom"], "about": "The energy of two neutral atoms as they're pushed together, over that of the separate atoms in the same method. It sets how an ion scatters and slows in plasma etching, sputtering and implantation. Each value is that of the lowest electronic state found with the nuclei at rest. A real collision can be too fast to stay in that state, and can eject electrons, and in a solid the neighbours change the last few eV.", "method": "All-electron calculations in PySCF, spin-unrestricted, with scalar relativity (spin-free X2C), Gaussian nuclei, density fitting and no spin–orbit coupling. The basis is Dyall's uncontracted all-electron triple-zeta one, to which we added even-tempered diffuse functions, and d and f functions in its gaps. It has no counterpoise correction. Of the functionals, r²SCAN is the main one, and only ωB97M-V has a term for dispersion.", "search": "At each distance r²SCAN searched the spins and the numbers of filled σ, π, δ and φ orbitals, in the like double-zeta basis, with real orbitals and the symmetry C2v. It moved one electron at a time, tried the neighbouring distances' configurations and orbitals, and tried opposite spins on the two atoms. The other methods ranked up to twelve of its configurations within 2 eV of its lowest, in that basis. Its own lowest few and each of theirs were then run in the triple-zeta basis, where each method gives its lowest. They all start from r²SCAN's orbitals, so they can miss a state that it puts higher or lacks, as where Hartree–Fock would part the two spins further, or slide into another of the same symmetry. No solution's stability was tested, so one may be a saddle point, and too high. For each free atom, up to eight within 2 eV were run in every method. A d-block atom was also run from every high-spin filling of its s and d orbitals, and of their hybrids. Under about 100 eV, Hartree–Fock then made a like search of its own for the pair, and gives the lower of its two results. MP2 and CCSD(T) weren't run on that search's states.", "correlated_methods": "CCSD(T) is unrestricted MP2 in the triple-zeta basis, plus the difference between CCSD(T) and MP2 in the double-zeta one, without its highest empty orbitals. For the pair it's the lowest over the configurations that are lowest in r²SCAN, ωB97M-V or MP2. A run with an amplitude over 0.6 has broken down, and isn't counted, for the pair or for an atom. CCSD(T) also needs the same Hartree–Fock determinant in both bases. So under 100 eV it isn't given where a jump in the difference between their MP2 correlation energies suggests otherwise, as at about 0.2% of points. MP2 and CCSD(T) correlate the outer 36 of the 46 electrons, and are given only at distances where a gap still lies between those and the rest. In MP2 tests of four heavy pairs that freeze shallow shells, that raised the repulsion by up to 4% at 20 to 110 eV, and by up to 16% at a few eV.", "formulas": "ZBL, Kr–C and Molière aren't calculations of this pair. They're the general screened Coulomb formulas that simulators of sputtering and implantation use, with the last two on Firsov's screening length, as in SDTrimSP's manual (Mutzke et al., report IPP 2019-02).", "numerical_checks": "A sample of 89 pairs was searched again, about twice as widely. Atoms with open d shells are the hardest to search, and there is one such atom in 39 of those pairs, and two in 14. Of the sample's 1845 distances, the second search was over 0.05 eV lower at 5 (at worst by 0.08 eV, for Mg–La at 2.2 Å, or 4% of its energy of 2.11 eV), and the first at 4 (at worst by 0.12 eV, for Br–Zr at 2 Å, or 7.1% of its energy of -1.67 eV). At 24 test geometries of 12 pairs, a much finer grid, exact integrals on the same density, and dropping fewer nearly dependent functions each moved r²SCAN's repulsion by at most 0.004 eV, and at most 0.7%.", "lab_check": "This sort of pair hasn't been checked against measurements, which we have only for pairs of noble gases. Pairs of noble gases missed our check against 26 curves of 14 pairs, which were fitted to the scattering of fast beams between 1954 and 1974, and mostly come from one review (Leonas, Sov. Phys. Usp. 15, 266 (1973)). At the middles of those curves, from 0.4 to 78 eV, r²SCAN's closest approach is off by a mean 5.4% (the mark was 5%, the signed mean is +3.7% and the worst 13%), CCSD(T)'s by 5.4% and the ZBL formula's by 9.7%. In its changes between pairs, of a mean 0.61 Å, r²SCAN is off by 21% (the mark was a third), with the right sign in 219 of the 222 over 0.1 Å.", "free_atoms_in_r²SCAN": {"H": {"spin": 1, "highest_filled_level_eV": -8.03}, "Rh": {"spin": 3, "highest_filled_level_eV": -4.94, "spin_in_other_methods": {"LDA": 1, "MP2": 1}}}, "energies_eV": [{"distance_Å": 0.05, "r²SCAN": 8504.8, "LDA": 8504.1, "PBE0": 8504.5, "ωB97M-V": 8504.1, "Hartree–Fock": 8507.1, "MP2": 8504.0, "CCSD(T)": 8504.7, "ZBL": 8908.5, "Kr–C": 8868.6, "Molière": 8434.1}, {"distance_Å": 0.07, "r²SCAN": 5316.5, "LDA": 5315.4, "PBE0": 5316.1, "ωB97M-V": 5315.7, "Hartree–Fock": 5318.6, "MP2": 5315.6, "CCSD(T)": 5316.3, "ZBL": 5604.6, "Kr–C": 5543.1, "Molière": 5277.2}, {"distance_Å": 0.1, "r²SCAN": 3101.0, "LDA": 3099.7, "PBE0": 3100.6, "ωB97M-V": 3100.2, "Hartree–Fock": 3102.9, "MP2": 3100.0, "CCSD(T)": 3100.7, "ZBL": 3295.9, "Kr–C": 3227.7, "Molière": 3082.7}, {"distance_Å": 0.125, "r²SCAN": 2144.7, "LDA": 2143.5, "PBE0": 2144.3, "ωB97M-V": 2143.9, "Hartree–Fock": 2146.5, "MP2": 2143.6, "CCSD(T)": 2144.3, "ZBL": 2305.4, "Kr–C": 2242.7, "Molière": 2146.0}, {"distance_Å": 0.15, "r²SCAN": 1555.1, "LDA": 1554.1, "PBE0": 1554.8, "ωB97M-V": 1554.3, "Hartree–Fock": 1556.8, "MP2": 1554.0, "CCSD(T)": 1554.7, "ZBL": 1692.2, "Kr–C": 1638.5, "Molière": 1570.2}, {"distance_Å": 0.2, "r²SCAN": 910.9, "LDA": 909.8, "PBE0": 910.7, "ωB97M-V": 910.2, "Hartree–Fock": 912.8, "MP2": 909.9, "CCSD(T)": 910.6, "ZBL": 1000.4, "Kr–C": 965.3, "Molière": 929.4}, {"distance_Å": 0.25, "r²SCAN": 591.9, "LDA": 590.5, "PBE0": 591.6, "ωB97M-V": 591.2, "Hartree–Fock": 593.9, "MP2": 590.9, "CCSD(T)": 591.6, "ZBL": 640.8, "Kr–C": 619.6, "Molière": 602.9}, {"distance_Å": 0.3, "r²SCAN": 407.1, "LDA": 405.7, "PBE0": 406.9, "ωB97M-V": 406.5, "Hartree–Fock": 409.1, "MP2": 406.3, "CCSD(T)": 407.0, "ZBL": 432.9, "Kr–C": 420.4, "Molière": 416.5}, {"distance_Å": 0.35, "r²SCAN": 286.9, "LDA": 285.8, "PBE0": 286.8, "ωB97M-V": 286.6, "Hartree–Fock": 288.9, "MP2": 286.4, "CCSD(T)": 286.9, "ZBL": 304.0, "Kr–C": 296.6, "Molière": 301.0}, {"distance_Å": 0.4, "r²SCAN": 204.4, "LDA": 203.5, "PBE0": 204.3, "ωB97M-V": 204.2, "Hartree–Fock": 206.2, "MP2": 204.1, "CCSD(T)": 204.4, "ZBL": 220.0, "Kr–C": 215.4, "Molière": 225.0}, {"distance_Å": 0.45, "r²SCAN": 146.8, "LDA": 145.9, "PBE0": 146.7, "ωB97M-V": 146.5, "Hartree–Fock": 148.4, "MP2": 146.5, "CCSD(T)": 146.7, "ZBL": 163.1, "Kr–C": 160.1, "Molière": 172.5}, {"distance_Å": 0.5, "r²SCAN": 106.2, "LDA": 105.5, "PBE0": 106.1, "ωB97M-V": 106.0, "Hartree–Fock": 107.7, "MP2": 105.9, "CCSD(T)": 106.1, "ZBL": 123.4, "Kr–C": 121.2, "Molière": 134.9}, {"distance_Å": 0.6, "r²SCAN": 56.76, "LDA": 56.07, "PBE0": 56.7, "ωB97M-V": 56.57, "Hartree–Fock": 58.26, "MP2": 56.51, "CCSD(T)": 56.69, "ZBL": 74.1, "Kr–C": 72.66, "Molière": 85.88}, {"distance_Å": 0.7, "r²SCAN": 30.81, "LDA": 30.1, "PBE0": 30.77, "ωB97M-V": 30.67, "Hartree–Fock": 32.4, "MP2": 30.54, "CCSD(T)": 30.75, "ZBL": 46.8, "Kr–C": 45.66, "Molière": 56.82}, {"distance_Å": 0.8, "r²SCAN": 16.51, "LDA": 15.74, "PBE0": 16.5, "ωB97M-V": 16.41, "Hartree–Fock": 18.23, "MP2": 16.2, "CCSD(T)": 16.44, "ZBL": 30.7, "Kr–C": 29.78, "Molière": 38.56}, {"distance_Å": 0.9, "r²SCAN": 8.257, "LDA": 7.452, "PBE0": 8.285, "ωB97M-V": 8.193, "Hartree–Fock": 10.13, "MP2": 7.932, "CCSD(T)": 8.199, "ZBL": 20.73, "Kr–C": 19.99, "Molière": 26.64}, {"distance_Å": 1.0, "r²SCAN": 3.34, "LDA": 2.528, "PBE0": 3.415, "ωB97M-V": 3.312, "Hartree–Fock": 5.325, "MP2": 3.031, "CCSD(T)": 3.304, "ZBL": 14.33, "Kr–C": 13.74, "Molière": 18.66}, {"distance_Å": 1.1, "r²SCAN": 0.387, "LDA": -0.417, "PBE0": 0.499, "ωB97M-V": 0.381, "Hartree–Fock": 2.426, "MP2": 0.128, "CCSD(T)": 0.373, "ZBL": 10.1, "Kr–C": 9.627, "Molière": 13.2}, {"distance_Å": 1.2, "r²SCAN": -1.364, "LDA": -2.15, "PBE0": -1.226, "ωB97M-V": -1.359, "Hartree–Fock": 0.667, "MP2": -1.53, "CCSD(T)": -1.355, "ZBL": 7.232, "Kr–C": 6.848, "Molière": 9.426}, {"distance_Å": 1.3, "r²SCAN": -2.357, "LDA": -3.12, "PBE0": -2.203, "ωB97M-V": -2.352, "Hartree–Fock": -0.391, "MP2": -2.401, "CCSD(T)": -2.327, "ZBL": 5.251, "Kr–C": 4.931, "Molière": 6.777}], "closest_approach": {"about": "The turning point of a head-on collision with that energy in the centre-of-mass frame, by interpolating each method's energies.", "values": [{"energy_eV": 1, "distance_Å": {"r²SCAN": 1.074, "LDA": 1.045, "PBE0": 1.079, "ωB97M-V": 1.074, "Hartree–Fock": 1.177, "MP2": 1.064, "CCSD(T)": 1.074, "ZBL": 1.886, "Kr–C": 1.826, "Molière": 1.911}, "formulas'_errors_in_%_of_r²SCAN's_distance": {"ZBL": 75.6, "Kr–C": 69.9, "Molière": 77.9}, "of_the_methods_but_Hartree–Fock": {"spread_in_%_of_r²SCAN's_distance": 3.1, "against_ZBL": "all stop the atoms closer together"}}, {"energy_eV": 3, "distance_Å": {"r²SCAN": 1.009, "LDA": 0.988, "PBE0": 1.011, "ωB97M-V": 1.009, "Hartree–Fock": 1.076, "MP2": 1.001, "CCSD(T)": 1.008, "ZBL": 1.485, "Kr–C": 1.457, "Molière": 1.555}, "formulas'_errors_in_%_of_r²SCAN's_distance": {"ZBL": 47.1, "Kr–C": 44.4, "Molière": 54.0}, "of_the_methods_but_Hartree–Fock": {"spread_in_%_of_r²SCAN's_distance": 2.3, "against_ZBL": "all stop the atoms closer together"}}, {"energy_eV": 10, "distance_Å": {"r²SCAN": 0.874, "LDA": 0.863, "PBE0": 0.874, "ωB97M-V": 0.873, "Hartree–Fock": 0.902, "MP2": 0.87, "CCSD(T)": 0.873, "ZBL": 1.103, "Kr–C": 1.089, "Molière": 1.182}, "formulas'_errors_in_%_of_r²SCAN's_distance": {"ZBL": 26.2, "Kr–C": 24.6, "Molière": 35.3}, "of_the_methods_but_Hartree–Fock": {"spread_in_%_of_r²SCAN's_distance": 1.3, "against_ZBL": "all stop the atoms closer together"}}, {"energy_eV": 30, "distance_Å": {"r²SCAN": 0.704, "LDA": 0.701, "PBE0": 0.704, "ωB97M-V": 0.704, "Hartree–Fock": 0.713, "MP2": 0.703, "CCSD(T)": 0.704, "ZBL": 0.806, "Kr–C": 0.798, "Molière": 0.867}, "formulas'_errors_in_%_of_r²SCAN's_distance": {"ZBL": 14.4, "Kr–C": 13.3, "Molière": 23.1}, "of_the_methods_but_Hartree–Fock": {"spread_in_%_of_r²SCAN's_distance": 0.5, "against_ZBL": "all stop the atoms closer together"}}, {"energy_eV": 100, "distance_Å": {"r²SCAN": 0.509, "LDA": 0.508, "PBE0": 0.509, "ωB97M-V": 0.509, "Hartree–Fock": 0.512, "MP2": 0.509, "CCSD(T)": 0.509, "ZBL": 0.54, "Kr–C": 0.536, "Molière": 0.565}, "formulas'_errors_in_%_of_r²SCAN's_distance": {"ZBL": 6.0, "Kr–C": 5.3, "Molière": 11.0}, "of_the_methods_but_Hartree–Fock": {"spread_in_%_of_r²SCAN's_distance": 0.2, "against_ZBL": "all stop the atoms closer together"}}, {"energy_eV": 300, "distance_Å": {"r²SCAN": 0.3435, "LDA": 0.343, "PBE0": 0.3434, "ωB97M-V": 0.3433, "Hartree–Fock": 0.3445, "MP2": 0.3432, "CCSD(T)": 0.3435, "ZBL": 0.352, "Kr–C": 0.3483, "Molière": 0.3506}, "formulas'_errors_in_%_of_r²SCAN's_distance": {"ZBL": 2.5, "Kr–C": 1.4, "Molière": 2.1}, "of_the_methods_but_Hartree–Fock": {"spread_in_%_of_r²SCAN's_distance": 0.2, "against_ZBL": "all stop the atoms closer together"}}, {"energy_eV": 1000, "distance_Å": {"r²SCAN": 0.1904, "LDA": 0.1903, "PBE0": 0.1904, "ωB97M-V": 0.1903, "Hartree–Fock": 0.1906, "MP2": 0.1903, "CCSD(T)": 0.1903, "ZBL": 0.2, "Kr–C": 0.1963, "Molière": 0.1924}, "formulas'_errors_in_%_of_r²SCAN's_distance": {"ZBL": 5.1, "Kr–C": 3.1, "Molière": 1.0}, "of_the_methods_but_Hartree–Fock": {"spread_in_%_of_r²SCAN's_distance": 0.1, "against_ZBL": "all stop the atoms closer together"}}, {"energy_eV": 3000, "distance_Å": {"r²SCAN": 0.1021, "LDA": 0.1021, "PBE0": 0.1021, "ωB97M-V": 0.1021, "Hartree–Fock": 0.1021, "MP2": 0.1021, "CCSD(T)": 0.1021, "ZBL": 0.1062, "Kr–C": 0.1047, "Molière": 0.1017}, "formulas'_errors_in_%_of_r²SCAN's_distance": {"ZBL": 4.0, "Kr–C": 2.5, "Molière": -0.4}, "of_the_methods_but_Hartree–Fock": {"spread_in_%_of_r²SCAN's_distance": 0.0, "against_ZBL": "all stop the atoms closer together"}}]}, "momentum_transfer_cross_section": {"about": "The classical scattering integral of 1 − cos θ over the impact area, at that energy in the centre-of-mass frame, by our own quadrature. A calculated curve counts only where it's positive, so the pair's attraction is left out. The nuclear stopping is the energy that the moving atom loses to one at rest, integrated over the impact area, and so is that area times half its loss in a head-on collision. It's for the elements' mean masses, and leaves out electronic stopping.", "values": [{"energy_eV": 100, "area_Å²": {"r²SCAN": 1.03, "LDA": 1.02, "PBE0": 1.03, "ωB97M-V": 1.03, "Hartree–Fock": 1.04, "MP2": 1.03, "CCSD(T)": 1.03, "ZBL": 1.2, "Kr–C": 1.19, "Molière": 1.37}, "formulas'_errors_in_%_of_r²SCAN's_area": {"ZBL": 17.1, "Kr–C": 15.4, "Molière": 32.8}, "nuclear_stopping": {"H on Rh": {"energy_in_the_laboratory_eV": 101, "eV_Å²": {"r²SCAN": 2.0, "ZBL": 2.34}}, "Rh on H": {"energy_in_the_laboratory_eV": 10309, "eV_Å²": {"r²SCAN": 204.0, "ZBL": 239.0}}}}, {"energy_eV": 300, "area_Å²": {"r²SCAN": 0.511, "LDA": 0.509, "PBE0": 0.51, "ωB97M-V": 0.51, "Hartree–Fock": 0.513, "MP2": 0.51, "CCSD(T)": 0.511, "ZBL": 0.544, "Kr–C": 0.535, "Molière": 0.57}, "formulas'_errors_in_%_of_r²SCAN's_area": {"ZBL": 6.5, "Kr–C": 4.9, "Molière": 11.5}, "nuclear_stopping": {"H on Rh": {"energy_in_the_laboratory_eV": 303, "eV_Å²": {"r²SCAN": 2.97, "ZBL": 3.16}}, "Rh on H": {"energy_in_the_laboratory_eV": 30927, "eV_Å²": {"r²SCAN": 303.0, "ZBL": 323.0}}}}, {"energy_eV": 1000, "area_Å²": {"r²SCAN": 0.182, "LDA": 0.181, "PBE0": 0.182, "ωB97M-V": 0.182, "Hartree–Fock": 0.182, "MP2": 0.181, "CCSD(T)": 0.182, "ZBL": 0.194, "Kr–C": 0.189, "Molière": 0.186}, "formulas'_errors_in_%_of_r²SCAN's_area": {"ZBL": 7.0, "Kr–C": 3.8, "Molière": 2.3}, "nuclear_stopping": {"H on Rh": {"energy_in_the_laboratory_eV": 1010, "eV_Å²": {"r²SCAN": 3.53, "ZBL": 3.77}}, "Rh on H": {"energy_in_the_laboratory_eV": 103089, "eV_Å²": {"r²SCAN": 360.0, "ZBL": 385.0}}}}, {"energy_eV": 3000, "area_Å²": {"r²SCAN": 0.0577, "LDA": 0.0577, "PBE0": 0.0577, "ωB97M-V": 0.0577, "Hartree–Fock": 0.0578, "MP2": 0.0577, "CCSD(T)": 0.0577, "ZBL": 0.0628, "Kr–C": 0.0607, "Molière": 0.058}, "formulas'_errors_in_%_of_r²SCAN's_area": {"ZBL": 8.7, "Kr–C": 5.1, "Molière": 0.5}, "nuclear_stopping": {"H on Rh": {"energy_in_the_laboratory_eV": 3029, "eV_Å²": {"r²SCAN": 3.36, "ZBL": 3.65}}, "Rh on H": {"energy_in_the_laboratory_eV": 309266, "eV_Å²": {"r²SCAN": 343.0, "ZBL": 373.0}}}}]}, "electronic_states": {"about": "In r²SCAN. The screening is the energy as a share of the bare nuclei's repulsion. The spin is the excess of electrons with one spin over those with the other, or 2S. Where S² is well over S(S + 1), the determinant mixes several spin states, and its spin needn't be the true ground state's. Other methods' spins are given where their lowest configuration's differs. A dipole is positive if the second atom's end is. The next configuration's energy is over the lowest's, and is given only where one that was run lies within 1 eV. It has to differ in its numbers of σ, π, δ or φ electrons, or of doubly filled orbitals.", "values": [{"distance_Å": 0.05, "screening": 0.656, "electrons": "18 σ, 20 π, 8 δ", "spin": 0, "S²": 0.0, "highest_filled_level_eV": -3.74, "dipole_D": -0.21, "spin_in_other_methods": {"Hartree–Fock": 2}, "next_configuration_eV": 0.69, "starts_tried": 14}, {"distance_Å": 0.07, "screening": 0.574, "electrons": "18 σ, 20 π, 8 δ", "spin": 0, "S²": 0.0, "highest_filled_level_eV": -3.57, "dipole_D": -0.42, "spin_in_other_methods": {"Hartree–Fock": 2}, "next_configuration_eV": 0.57, "starts_tried": 14}, {"distance_Å": 0.1, "screening": 0.479, "electrons": "18 σ, 20 π, 8 δ", "spin": 0, "S²": 0.0, "highest_filled_level_eV": -3.44, "dipole_D": -0.65, "spin_in_other_methods": {"Hartree–Fock": 2}, "next_configuration_eV": 0.42, "starts_tried": 19}, {"distance_Å": 0.125, "screening": 0.414, "electrons": "18 σ, 20 π, 8 δ", "spin": 0, "S²": 0.0, "highest_filled_level_eV": -3.44, "dipole_D": -0.72, "spin_in_other_methods": {"Hartree–Fock": 2}, "next_configuration_eV": 0.36, "starts_tried": 17}, {"distance_Å": 0.15, "screening": 0.36, "electrons": "18 σ, 20 π, 8 δ", "spin": 0, "S²": 0.0, "highest_filled_level_eV": -3.46, "dipole_D": -0.73, "spin_in_other_methods": {"Hartree–Fock": 2}, "next_configuration_eV": 0.34, "starts_tried": 17}, {"distance_Å": 0.2, "screening": 0.281, "electrons": "18 σ, 20 π, 8 δ", "spin": 0, "S²": 0.0, "highest_filled_level_eV": -3.48, "dipole_D": -0.72, "spin_in_other_methods": {"Hartree–Fock": 2}, "next_configuration_eV": 0.31, "starts_tried": 17}, {"distance_Å": 0.25, "screening": 0.228, "electrons": "18 σ, 20 π, 8 δ", "spin": 0, "S²": 0.0, "highest_filled_level_eV": -3.38, "dipole_D": -0.71, "spin_in_other_methods": {"Hartree–Fock": 2}, "next_configuration_eV": 0.16, "starts_tried": 17}, {"distance_Å": 0.3, "screening": 0.188, "electrons": "19 σ, 20 π, 7 δ", "spin": 2, "S²": 2.0, "highest_filled_level_eV": -4.81, "dipole_D": 0.43, "spin_in_other_methods": {"LDA": 0, "PBE0": 0, "ωB97M-V": 0, "MP2": 0, "CCSD(T)": 0}, "next_configuration_eV": 0.09, "starts_tried": 17}, {"distance_Å": 0.35, "screening": 0.155, "electrons": "19 σ, 20 π, 7 δ", "spin": 2, "S²": 2.0, "highest_filled_level_eV": -4.82, "dipole_D": 0.49, "spin_in_other_methods": {"LDA": 0, "ωB97M-V": 0, "MP2": 0}, "next_configuration_eV": 0.35, "starts_tried": 16}, {"distance_Å": 0.4, "screening": 0.126, "electrons": "19 σ, 20 π, 7 δ", "spin": 2, "S²": 2.0, "highest_filled_level_eV": -4.84, "dipole_D": 0.54, "spin_in_other_methods": {"MP2": 0}, "next_configuration_eV": 0.56, "starts_tried": 16}, {"distance_Å": 0.45, "screening": 0.102, "electrons": "19 σ, 20 π, 7 δ", "spin": 2, "S²": 2.0, "highest_filled_level_eV": -4.86, "dipole_D": 0.58, "next_configuration_eV": 0.71, "starts_tried": 16}, {"distance_Å": 0.5, "screening": 0.0819, "electrons": "19 σ, 20 π, 7 δ", "spin": 2, "S²": 2.0, "highest_filled_level_eV": -4.89, "dipole_D": 0.61, "next_configuration_eV": 0.81, "starts_tried": 16}, {"distance_Å": 0.6, "screening": 0.0526, "electrons": "19 σ, 20 π, 7 δ", "spin": 2, "S²": 2.0, "highest_filled_level_eV": -4.95, "dipole_D": 0.67, "next_configuration_eV": 0.92, "starts_tried": 16}, {"distance_Å": 0.7, "screening": 0.0333, "electrons": "19 σ, 20 π, 7 δ", "spin": 2, "S²": 2.0, "highest_filled_level_eV": -5.01, "dipole_D": 0.74, "starts_tried": 16}, {"distance_Å": 0.8, "screening": 0.0204, "electrons": "19 σ, 20 π, 7 δ", "spin": 2, "S²": 2.0, "highest_filled_level_eV": -5.05, "dipole_D": 0.82, "starts_tried": 18}, {"distance_Å": 0.9, "screening": 0.0115, "electrons": "19 σ, 20 π, 7 δ", "spin": 2, "S²": 2.0, "highest_filled_level_eV": -5.09, "dipole_D": 0.94, "next_configuration_eV": 0.89, "starts_tried": 17}, {"distance_Å": 1.0, "screening": 0.00515, "electrons": "19 σ, 20 π, 7 δ", "spin": 2, "S²": 2.0, "highest_filled_level_eV": -5.14, "dipole_D": 1.08, "next_configuration_eV": 0.85, "starts_tried": 16}, {"distance_Å": 1.1, "screening": 0.000657, "electrons": "19 σ, 20 π, 7 δ", "spin": 2, "S²": 2.0, "highest_filled_level_eV": -5.16, "dipole_D": 1.24, "next_configuration_eV": 0.83, "starts_tried": 16}, {"distance_Å": 1.2, "screening": -0.00253, "electrons": "19 σ, 20 π, 7 δ", "spin": 2, "S²": 2.0, "highest_filled_level_eV": -5.16, "dipole_D": 1.41, "next_configuration_eV": 0.83, "starts_tried": 16}, {"distance_Å": 1.3, "screening": -0.00473, "electrons": "19 σ, 20 π, 7 δ", "spin": 2, "S²": 2.0, "highest_filled_level_eV": -5.17, "dipole_D": 1.59, "next_configuration_eV": 0.83, "starts_tried": 18}]}, "convergence_with_the_basis": [{"distance_Å": 0.1, "r²SCAN_eV": {"double_zeta": 3102.5, "triple_zeta": 3101.0, "quadruple_zeta": 3100.8}, "triple_over_quadruple_in_%": 0.0}, {"distance_Å": 0.35, "r²SCAN_eV": {"double_zeta": 287.1, "triple_zeta": 286.9, "quadruple_zeta": 286.8}, "triple_over_quadruple_in_%": 0.1}, {"distance_Å": 0.7, "r²SCAN_eV": {"double_zeta": 31.08, "triple_zeta": 30.81, "quadruple_zeta": 30.68}, "triple_over_quadruple_in_%": 0.4}, {"distance_Å": 1.0, "r²SCAN_eV": {"double_zeta": 3.451, "triple_zeta": 3.34, "quadruple_zeta": 3.318}, "triple_over_quadruple_in_%": 0.7}], "against_VASP": {"about": "How close VASP's PAW files can come. These are other runs than those above: r²SCAN without spin and with Fermi smearing of 0.3 eV, for the pair and its atoms, so that both codes treat spin and occupations alike. The values are free energies. VASP had its PBE-made files, a cubic box of 11 Å and the stated cutoff. Its error is against PySCF with all electrons, and includes those of its frozen cores, its overlapping spheres, its cutoff and its box, and that of PySCF's basis. The box's reached 3.5% in tests with Cs, at 3 eV. VASP's error is given as a percentage only where the all-electron repulsion is over 3 eV. A null is a run that didn't converge or finish, as VASP's may not where its spheres overlap far.", "values": [{"distance_Å": 0.4, "all_electrons_eV": 203.2, "VASP_eV": {"H and Rh at 400 eV": 138.8, "H and Rh_pv at 400 eV": 206.7, "H_h_GW and Rh_sv_GW at 900 eV": 210.6}, "error_in_%": {"H and Rh at 400 eV": -31.7, "H and Rh_pv at 400 eV": 1.7, "H_h_GW and Rh_sv_GW at 900 eV": 3.6}}, {"distance_Å": 0.45, "all_electrons_eV": 145.6, "VASP_eV": {"H and Rh at 400 eV": 107.1, "H and Rh_pv at 400 eV": 155.9, "H_h_GW and Rh_sv_GW at 900 eV": 155.1}, "error_in_%": {"H and Rh at 400 eV": -26.4, "H and Rh_pv at 400 eV": 7.1, "H_h_GW and Rh_sv_GW at 900 eV": 6.5}}, {"distance_Å": 0.5, "all_electrons_eV": 105.1, "VASP_eV": {"H and Rh at 400 eV": 82.91, "H and Rh_pv at 400 eV": 117.8, "H_h_GW and Rh_sv_GW at 900 eV": 114.0}, "error_in_%": {"H and Rh at 400 eV": -21.1, "H and Rh_pv at 400 eV": 12.1, "H_h_GW and Rh_sv_GW at 900 eV": 8.5}}, {"distance_Å": 0.6, "all_electrons_eV": 55.69, "VASP_eV": {"H and Rh at 400 eV": 49.57, "H and Rh_pv at 400 eV": 66.63, "H_h_GW and Rh_sv_GW at 900 eV": 60.88}, "error_in_%": {"H and Rh at 400 eV": -11.0, "H and Rh_pv at 400 eV": 19.6, "H_h_GW and Rh_sv_GW at 900 eV": 9.3}}, {"distance_Å": 0.7, "all_electrons_eV": 29.78, "VASP_eV": {"H and Rh at 400 eV": 28.93, "H and Rh_pv at 400 eV": 36.58, "H_h_GW and Rh_sv_GW at 900 eV": 31.88}, "error_in_%": {"H and Rh at 400 eV": -2.8, "H and Rh_pv at 400 eV": 22.8, "H_h_GW and Rh_sv_GW at 900 eV": 7.1}}, {"distance_Å": 0.8, "all_electrons_eV": 15.5, "VASP_eV": {"H and Rh at 400 eV": 15.94, "H and Rh_pv at 400 eV": 18.96, "H_h_GW and Rh_sv_GW at 900 eV": 16.14}, "error_in_%": {"H and Rh at 400 eV": 2.9, "H and Rh_pv at 400 eV": 22.3, "H_h_GW and Rh_sv_GW at 900 eV": 4.2}}, {"distance_Å": 0.9, "all_electrons_eV": 7.258, "VASP_eV": {"H and Rh at 400 eV": 7.757, "H and Rh_pv at 400 eV": 8.755, "H_h_GW and Rh_sv_GW at 900 eV": 7.407}, "error_in_%": {"H and Rh at 400 eV": 6.9, "H and Rh_pv at 400 eV": 20.6, "H_h_GW and Rh_sv_GW at 900 eV": 2.1}}, {"distance_Å": 1.0, "all_electrons_eV": 2.354, "VASP_eV": {"H and Rh at 400 eV": 2.668, "H and Rh_pv at 400 eV": 2.931, "H_h_GW and Rh_sv_GW at 900 eV": 2.381}}, {"distance_Å": 1.1, "all_electrons_eV": -0.582, "VASP_eV": {"H and Rh at 400 eV": -0.418, "H and Rh_pv at 400 eV": -0.367, "H_h_GW and Rh_sv_GW at 900 eV": -0.576}}, {"distance_Å": 1.2, "all_electrons_eV": -2.313, "VASP_eV": {"H and Rh at 400 eV": -2.229, "H and Rh_pv at 400 eV": -2.225, "H_h_GW and Rh_sv_GW at 900 eV": -2.308}}, {"distance_Å": 1.3, "all_electrons_eV": -3.284, "VASP_eV": {"H and Rh at 400 eV": -3.238, "H and Rh_pv at 400 eV": -3.243, "H_h_GW and Rh_sv_GW at 900 eV": -3.278}}, {"distance_Å": 1.4, "all_electrons_eV": -3.769, "VASP_eV": {"H and Rh at 400 eV": -3.746, "H and Rh_pv at 400 eV": -3.749, "H_h_GW and Rh_sv_GW at 900 eV": -3.762}}, {"distance_Å": 1.5, "all_electrons_eV": -3.943, "VASP_eV": {"H and Rh at 400 eV": -3.936, "H and Rh_pv at 400 eV": -3.934, "H_h_GW and Rh_sv_GW at 900 eV": -3.936}}]}, "run_times": ["a free atom's levels in PySCF, in r²SCAN and then Hartree–Fock, to choose its frozen core, 2 runs (1 atoms): 2 to 23 s each on 16 vCPUs (AMD EPYC).", "all-electron runs of a free atom in PySCF: a search of its configurations in r²SCAN, and then LDA, PBE0, ωB97M-V, Hartree–Fock, MP2 and CCSD(T), 2 runs (1 atoms): 9 to 352 s each on 16 vCPUs (AMD EPYC).", "all-electron runs of the pair at each distance in PySCF: a search of its configurations in r²SCAN, and then LDA, PBE0, ωB97M-V, Hartree–Fock, MP2 and CCSD(T) (2 atoms): 1,129 s on 32 vCPUs (AMD EPYC).", "a search of the pair's configurations, in all-electron Hartree–Fock in PySCF (2 atoms): 176 s on 16 vCPUs (AMD EPYC).", "all-electron runs of a free atom in PySCF, from each high-spin filling of its s and d orbitals: r²SCAN, LDA, PBE0, ωB97M-V, Hartree–Fock, MP2 and CCSD(T) (1 atoms): 485 s on 16 vCPUs (AMD EPYC).", "all-electron r²SCAN single points without spin in PySCF, of the pair and its atoms (2 atoms): 39 s on 16 vCPUs (AMD EPYC)."]}